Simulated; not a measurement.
{"formula": "AgAu5Zn2", "space_group": "Immm", "property": "plasma frequency and Fermi velocity", "method": {"name": "r²SCAN", "program": "The DFT code and BoltzTraP2 26.3.1", "known_error": "In our tests on 28 metals, its plasma frequencies missed the measured ones by 13% in the median and were mostly too high, most of all in the magnets Fe and FeSn, at 1.7 and 2.6 times the measured."}, "notes": ["BoltzTraP2 interpolated the bands from 1781 irreducible k-points. The sums over the Fermi surface are at 300 K, without spin–orbit coupling. The plasma frequency is Drude's, unscreened. All electrons are taken to have one mean free path λ, which isn't calculated. Correlations that make electrons heavier are left out."], "caution": "The crystal's structure or ground state is in some doubt; see the notes after the results.", "structure": {"cell": {"a": 2.977, "b": 8.424, "c": 10.778}, "sites": [["Ag", "2a", 0, 0, 0], ["Au", "2d", 0.5, 0, 0.5], ["Au", "8l", 0, 0.2411, 0.3681], ["Zn", "4j", 0.5, 0, 0.2541]], "relaxed_in": "r²SCAN", "starting_structure": "a calculated one from the Alexandria database"}, "values": {"plasma_frequency_eV": 7.32, "rms_fermi_velocity_1e5_m_per_s": 11.3, "resistivity_times_mean_free_path_1e-16_ohm_m2": 10.8, "lowest_plasma_frequency_eV": 7.1, "highest_plasma_frequency_eV": 7.62, "resistivity_times_mean_free_path_along_best_axis_1e-16_ohm_m2": 10.6, "resistivity_times_mean_free_path_along_worst_axis_1e-16_ohm_m2": 11.1}, "ground_state": {"method": "r²SCAN", "program": "dft", "energy_above_hull_meV_per_atom": 50, "magnetic_order": "none"}, "notes_on_the_results": {"notes": ["The plasma frequency is 7.62 eV along b, 7.24 along c and 7.10 along a, with a root mean square of 7.32. On their own k-mesh, these sums have 0.27 states per eV and atom at the Fermi level.", "The resistivity times λ is 10.6 × 10⁻¹⁶ Ω m² along a, 10.7 along b and 11.1 along c, with a harmonic mean of 10.8.", "The remaining notes are on the crystal's structure and ground state.", "Another structure of this formula, one from Alexandria in space group Pbam, lies 19 meV per atom below the crystal."]}, "run_times": {"this_property": ["r²SCAN single point with band energies (8 atoms, 375 k-points, bands at 102 k-points): 39 s on 4 vCPUs (Intel Xeon).", "r²SCAN single point with band energies, 7 runs (8 atoms, 375 k-points): from 9 s (bands at 259 k-points) to 17 s (bands at 891 k-points) on 16 vCPUs, summing to 85 s.", "BoltzTraP2, band interpolation and Boltzmann transport, 4 runs (8 atoms, 6 bands): from 16 s (102 irreducible k-points) to 36 s (1,781 irreducible k-points) on 4 vCPUs (AMD EPYC), summing to 91 s.", "Together these used 31 vCPU-minutes."]}}